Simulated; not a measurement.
{"series": "Wet etching by water, with no further water molecules: M(OH)₂(H₂O)–AsH₂", "what_changes": "the element M", "about": "These values are gathered from the members' own records, and the series may have further members that aren't given here. A pair of members is compared in the methods that have both. The methods disagree on it if two put it in opposite orders, each by more than any stated margin, and it's otherwise too close to tell if one is within that margin. Signs are counted likewise. A percentage is null where the mean size is within the margin. Agreement between methods doesn't show that they're right.", "quantities": [{"quantity": "the free-energy barrier at 25 °C, in kJ/mol, as the largest rise from the separate reactants, their complex or an intermediate", "methods_and_checks": ["Each cluster is a free molecule, whose name gives the bond that breaks after a dash, or as atoms 1 and 2 of its SMILES, and one step's rate isn't a film's etch rate. The functionals' values are def2-TZVPD single points by PySCF 2.15.1, in SMD water unless another continuum is named, on B3LYP-D4's structures, which a learned potential proposed, and with B3LYP-D4's vibrations. Any CCSD(T) is Psi4 1.11's DLPNO, with MP2's correction to the basis limit and ωB97M-V's solvation. The separate reactants are the cluster alone, and the etchant with its waters, each at 1 mol/L but for water, which is pure. Every method's barrier is along the path whose top is the lowest found by ωB97M-V, though it may start from a minimum beside that path, and every method's highest free energy is on that same path, which needn't be the lowest by the other methods. These calculations missed their check against measurements. ωB97M-V's barriers are 13 kJ/mol (17%) off on average for molecules in water, and order 49 of 53 clearly different pairs rightly, but its differences are about as far off as the measured ones are large. Against films' etch rates it's 27 kJ/mol (30%) off for Si, Ge and their compounds, and 44 (54%) too low for metals' oxides. It orders only 24 of 35 clear pairs of films rightly, and wrongly makes nitride faster than silica in dilute HF, and Ge slower than Si in H₂O₂.", "A metal starts with at most four neighbours here, fewer than it has in many solids, and so may react far more easily than its film. Its levels include its uptake of water, which is taken to be fast, so they aren't like for like with a nonmetal's. It can take up only the case's own few waters, which it shares with any second metal, so it may still have too few."], "members": [{"member": "Ga(OH)₂(H₂O)–AsH₂", "note": "Hydrolysis.", "ωB97M-V": 98.1, "PBE0-D3(BJ)": 81.9, "r²SCAN-D4": 76.3, "LC-ωPBE-D3(BJ)": 84.0, "CCSD(T)": 107.4, "ωB97M-V in C-PCM": 103.3}, {"member": "In(OH)₂(H₂O)–AsH₂", "note": "Hydrolysis.", "ωB97M-V": 116.8, "PBE0-D3(BJ)": 101.9, "r²SCAN-D4": 98.5, "LC-ωPBE-D3(BJ)": 100.5, "CCSD(T)": 124.9, "ωB97M-V in C-PCM": 126.0}], "agreement": {"margin": 4.0, "all methods": {"on_each_member's_sign": {"agree": 2, "disagree": 0}, "on_each_pair's_order": {"agree": 1, "disagree": 0}}, "PBE0-D3(BJ) against ωB97M-V": {"on_each_member's_sign": {"agree": 2, "disagree": 0}, "on_each_pair's_order": {"agree": 1, "disagree": 0}, "mean_difference": -15.5, "mean_absolute_difference_as_percent_of_the_mean_size": 14.5, "mean_absolute_difference_in_changes_between_members_as_percent_of_their_mean_size": 7.0}, "r²SCAN-D4 against ωB97M-V": {"on_each_member's_sign": {"agree": 2, "disagree": 0}, "on_each_pair's_order": {"agree": 1, "disagree": 0}, "mean_difference": -20.0, "mean_absolute_difference_as_percent_of_the_mean_size": 18.7, "mean_absolute_difference_in_changes_between_members_as_percent_of_their_mean_size": 18.7}, "LC-ωPBE-D3(BJ) against ωB97M-V": {"on_each_member's_sign": {"agree": 2, "disagree": 0}, "on_each_pair's_order": {"agree": 1, "disagree": 0}, "mean_difference": -15.2, "mean_absolute_difference_as_percent_of_the_mean_size": 14.1, "mean_absolute_difference_in_changes_between_members_as_percent_of_their_mean_size": 11.8}, "CCSD(T) against ωB97M-V": {"on_each_member's_sign": {"agree": 2, "disagree": 0}, "on_each_pair's_order": {"agree": 1, "disagree": 0}, "mean_difference": 8.7, "mean_absolute_difference_as_percent_of_the_mean_size": 8.1, "mean_absolute_difference_in_changes_between_members_as_percent_of_their_mean_size": 6.4}, "ωB97M-V in C-PCM against ωB97M-V": {"on_each_member's_sign": {"agree": 2, "disagree": 0}, "on_each_pair's_order": {"agree": 1, "disagree": 0}, "mean_difference": 7.2, "mean_absolute_difference_as_percent_of_the_mean_size": 6.7, "mean_absolute_difference_in_changes_between_members_as_percent_of_their_mean_size": 21.4}}}, {"quantity": "the path's highest free energy above the separate reactants at 25 °C, in kJ/mol", "methods_and_checks": ["Each cluster is a free molecule, whose name gives the bond that breaks after a dash, or as atoms 1 and 2 of its SMILES, and one step's rate isn't a film's etch rate. The functionals' values are def2-TZVPD single points by PySCF 2.15.1, in SMD water unless another continuum is named, on B3LYP-D4's structures, which a learned potential proposed, and with B3LYP-D4's vibrations. Any CCSD(T) is Psi4 1.11's DLPNO, with MP2's correction to the basis limit and ωB97M-V's solvation. The separate reactants are the cluster alone, and the etchant with its waters, each at 1 mol/L but for water, which is pure. Every method's barrier is along the path whose top is the lowest found by ωB97M-V, though it may start from a minimum beside that path, and every method's highest free energy is on that same path, which needn't be the lowest by the other methods. These calculations missed their check against measurements. ωB97M-V's barriers are 13 kJ/mol (17%) off on average for molecules in water, and order 49 of 53 clearly different pairs rightly, but its differences are about as far off as the measured ones are large. Against films' etch rates it's 27 kJ/mol (30%) off for Si, Ge and their compounds, and 44 (54%) too low for metals' oxides. It orders only 24 of 35 clear pairs of films rightly, and wrongly makes nitride faster than silica in dilute HF, and Ge slower than Si in H₂O₂.", "A metal starts with at most four neighbours here, fewer than it has in many solids, and so may react far more easily than its film. Its levels include its uptake of water, which is taken to be fast, so they aren't like for like with a nonmetal's. It can take up only the case's own few waters, which it shares with any second metal, so it may still have too few."], "members": [{"member": "Ga(OH)₂(H₂O)–AsH₂", "ωB97M-V": 98.1, "PBE0-D3(BJ)": 81.9, "r²SCAN-D4": 76.3, "LC-ωPBE-D3(BJ)": 84.0, "CCSD(T)": 107.4, "ωB97M-V in C-PCM": 103.3}, {"member": "In(OH)₂(H₂O)–AsH₂", "ωB97M-V": 116.8, "PBE0-D3(BJ)": 101.6, "r²SCAN-D4": 96.6, "LC-ωPBE-D3(BJ)": 100.5, "CCSD(T)": 124.9, "ωB97M-V in C-PCM": 124.5}], "agreement": {"margin": 4.0, "all methods": {"on_each_member's_sign": {"agree": 2, "disagree": 0}, "on_each_pair's_order": {"agree": 1, "disagree": 0}}, "PBE0-D3(BJ) against ωB97M-V": {"on_each_member's_sign": {"agree": 2, "disagree": 0}, "on_each_pair's_order": {"agree": 1, "disagree": 0}, "mean_difference": -15.7, "mean_absolute_difference_as_percent_of_the_mean_size": 14.6, "mean_absolute_difference_in_changes_between_members_as_percent_of_their_mean_size": 5.3}, "r²SCAN-D4 against ωB97M-V": {"on_each_member's_sign": {"agree": 2, "disagree": 0}, "on_each_pair's_order": {"agree": 1, "disagree": 0}, "mean_difference": -21.0, "mean_absolute_difference_as_percent_of_the_mean_size": 19.5, "mean_absolute_difference_in_changes_between_members_as_percent_of_their_mean_size": 8.6}, "LC-ωPBE-D3(BJ) against ωB97M-V": {"on_each_member's_sign": {"agree": 2, "disagree": 0}, "on_each_pair's_order": {"agree": 1, "disagree": 0}, "mean_difference": -15.2, "mean_absolute_difference_as_percent_of_the_mean_size": 14.1, "mean_absolute_difference_in_changes_between_members_as_percent_of_their_mean_size": 11.8}, "CCSD(T) against ωB97M-V": {"on_each_member's_sign": {"agree": 2, "disagree": 0}, "on_each_pair's_order": {"agree": 1, "disagree": 0}, "mean_difference": 8.7, "mean_absolute_difference_as_percent_of_the_mean_size": 8.1, "mean_absolute_difference_in_changes_between_members_as_percent_of_their_mean_size": 6.4}, "ωB97M-V in C-PCM against ωB97M-V": {"on_each_member's_sign": {"agree": 2, "disagree": 0}, "on_each_pair's_order": {"agree": 1, "disagree": 0}, "mean_difference": 6.45, "mean_absolute_difference_as_percent_of_the_mean_size": 6.0, "mean_absolute_difference_in_changes_between_members_as_percent_of_their_mean_size": 13.4}}}, {"quantity": "the free energy of the whole reaction with the neutral reagent, between separate molecules with no explicit water at 25 °C, in kJ/mol", "methods_and_checks": ["Each cluster is a free molecule, whose name gives the bond that breaks after a dash, or as atoms 1 and 2 of its SMILES, and one step's rate isn't a film's etch rate. The functionals' values are def2-TZVPD single points by PySCF 2.15.1, in SMD water unless another continuum is named, on B3LYP-D4's structures, which a learned potential proposed, and with B3LYP-D4's vibrations. Any CCSD(T) is Psi4 1.11's DLPNO, with MP2's correction to the basis limit and ωB97M-V's solvation. The separate reactants are the cluster alone, and the etchant with its waters, each at 1 mol/L but for water, which is pure.", "Against eight measured equilibria, ωB97M-V's net reactions are 28 kJ/mol (109%) too favourable for the four in which HF replaces a borate's OH, and 6 (47%) off on average for the rest."], "members": [{"member": "Ga(OH)₂(H₂O)–AsH₂", "ωB97M-V": -3.9, "PBE0-D3(BJ)": 5.7, "r²SCAN-D4": -3.4, "LC-ωPBE-D3(BJ)": -3.9, "CCSD(T)": -2.5, "ωB97M-V in C-PCM": -4.3}, {"member": "In(OH)₂(H₂O)–AsH₂", "ωB97M-V": 39.3, "PBE0-D3(BJ)": 50.1, "r²SCAN-D4": 41.3, "LC-ωPBE-D3(BJ)": 35.0, "CCSD(T)": 39.5, "ωB97M-V in C-PCM": 41.1}], "agreement": {"margin": 4.0, "all methods": {"on_each_member's_sign": {"agree": 1, "disagree": 1}, "on_each_pair's_order": {"agree": 1, "disagree": 0}}, "PBE0-D3(BJ) against ωB97M-V": {"on_each_member's_sign": {"agree": 1, "disagree": 0, "too_close_to_tell": 1}, "on_each_pair's_order": {"agree": 1, "disagree": 0}, "mean_difference": 10.2, "mean_absolute_difference_as_percent_of_the_mean_size": 47.2, "mean_absolute_difference_in_changes_between_members_as_percent_of_their_mean_size": 2.8}, "r²SCAN-D4 against ωB97M-V": {"on_each_member's_sign": {"agree": 1, "disagree": 0, "too_close_to_tell": 1}, "on_each_pair's_order": {"agree": 1, "disagree": 0}, "mean_difference": 1.25, "mean_absolute_difference_as_percent_of_the_mean_size": 5.8, "mean_absolute_difference_in_changes_between_members_as_percent_of_their_mean_size": 3.5}, "LC-ωPBE-D3(BJ) against ωB97M-V": {"on_each_member's_sign": {"agree": 1, "disagree": 0, "too_close_to_tell": 1}, "on_each_pair's_order": {"agree": 1, "disagree": 0}, "mean_difference": -2.15, "mean_absolute_difference_as_percent_of_the_mean_size": 10.0, "mean_absolute_difference_in_changes_between_members_as_percent_of_their_mean_size": 10.0}, "CCSD(T) against ωB97M-V": {"on_each_member's_sign": {"agree": 1, "disagree": 0, "too_close_to_tell": 1}, "on_each_pair's_order": {"agree": 1, "disagree": 0}, "mean_difference": 0.8, "mean_absolute_difference_as_percent_of_the_mean_size": 3.7, "mean_absolute_difference_in_changes_between_members_as_percent_of_their_mean_size": 2.8}, "ωB97M-V in C-PCM against ωB97M-V": {"on_each_member's_sign": {"agree": 1, "disagree": 0, "too_close_to_tell": 1}, "on_each_pair's_order": {"agree": 1, "disagree": 0}, "mean_difference": 0.7, "mean_absolute_difference_as_percent_of_the_mean_size": 5.1, "mean_absolute_difference_in_changes_between_members_as_percent_of_their_mean_size": 5.1}}}]}